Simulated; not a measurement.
{"formula": "Co2TiAl", "space_group": "Fm-3m", "property": "relaxed structure and ground state", "method": {"name": "rVV10", "program": "VASP 6.6.1", "in_general": "The crystal is relaxed with density functional theory in VASP, a plane-wave PAW code, using rVV10, a nonlocal van der Waals functional, with spin. DFT starts from a learned potential's guess (PET-MAD or PET-OMat) where that lies near the starting structure, and from the starting structure too where the guess goes far. A few collinear magnetic orders are tried wherever a moment survives, and the relaxation keeps the starting symmetry unless such an order lowers it. All this is at 0 K, for perfectly ordered crystals, without zero-point energy, spin–orbit coupling or a Hubbard U. VASP gives the energies, forces and stresses, and our own optimiser moves the atoms and the cell, with the stress corrected for the finite cutoff.", "caveats": ["This functional's exchange is a GGA's, which makes a magnetic insulator's gap far too narrow, or closes it. In our test rev-vdW-DF2 gave NiCl₂ 1.0 eV, where HSE06 gave 4.2."]}, "notes": ["This functional's exchange is a GGA's, which makes a magnetic insulator's gap far too narrow, or closes it. In our test rev-vdW-DF2 gave NiCl₂ 1.0 eV, where HSE06 gave 4.2."], "structure": {"cell": {"a": 5.85}, "sites": [["Co", "8c", 0.25, 0.25, 0.25], ["Ti", "4a", 0, 0, 0], ["Al", "4b", 0.5, 0.5, 0.5]], "relaxed_in": "rVV10", "starting_structure": "a calculated one from the Materials Project", "before_relaxation": {"space_group": "Fm-3m", "cell": {"a": 5.799}, "sites": [["Co", "8c", 0.25, 0.25, 0.25], ["Ti", "4a", 0, 0, 0], ["Al", "4b", 0.5, 0.5, 0.5]]}}, "values": {"volume_Å3_per_atom": 12.51, "density_g_per_cm3": 6.39, "formation_energy_eV_per_atom": -0.63, "band_gap_eV": 0.0, "magnetic_order": "ferromagnetic", "net_spin_moment_μB_per_formula_unit": 1.0, "largest_atomic_spin_moment_μB": 0.62}, "notes_on_the_results": {"notes": ["Relaxed Co₂TiAl: space group Fm-3m, 4 atoms in the primitive cell, 12.51 Å³ per atom, 6.39 g/cm³", "Neighbours: Co has 4 Al at 2.53 Å, 4 Ti at 2.53 Å and 6 Co at 2.92 Å. Ti has 8 Co at 2.53 Å and 6 Al at 2.92 Å. Al has 8 Co at 2.53 Å and 6 Ti at 2.92 Å.", "Formation energy: −0.630 eV per atom, from ferromagnetic hcp Co (space group P6_3/mmc), hcp Ti (space group P6_3/mmc) and fcc Al (space group Fm-3m).", "Magnetism: ferromagnetic, with a net moment of 1.00 μB per formula unit (μ₀M = 0.233 T). The moments within atomic spheres, whose radii are about 0.4 of each atom's shortest bond and so grow with it, are Co 0.62, Ti −0.11 μB.", "This is the lowest state found from eight collinear starts. On the structure relaxed from parallel spins, rougher runs with fewer k-points give the states these energies in meV per Co, by the share of Co–Co pairs that are opposed: parallel, 0; 1/3 at 2.93 Å, +15.3; 1/6 at 2.93 Å, +17.5; 2/3 at 2.93 Å (0.3 μB on Co), +36. With each relaxed and with the full k-points, the best other state lies 11.6 meV per Co higher. The list leaves out the state without moments, which lies at +43.", "Band gap (rVV10): none, so it is a metal. The density of states at the Fermi level, averaged over about 0.1 eV, is 0.36 per eV per atom. Its spin polarisation is 100%, in favour of the majority spin. It is a half-metal: the minority spin has a gap of 0.46 eV, with the Fermi level 0.27 eV above the gap's lower edge."]}, "run_times": {"this_calculation": ["VASP, rVV10 single point, 9 runs: from 25 s (4 atoms, 5×5×5 k-mesh, spin-polarised, light settings) to 4.8 min (8 atoms, 1,372 k-points, spin-polarised) on 16 vCPUs, summing to 14 min.", "VASP, rVV10 single point (16 atoms, 128 k-points, spin-polarised, light settings): 4.2 min on 32 vCPUs (Intel Xeon).", "The learned potential PET-OMat, finite-difference Hessian to precondition DFT's relaxation, 4 runs: from 9 s to 11 s (both of those: 4 atoms) on 4 vCPUs (Intel Xeon), summing to 39 s.", "VASP, rVV10 relaxation, 5 runs (spin-polarised): from 1.9 min (4 atoms, 7×7×7 k-mesh, 3 steps) to 18 min (8 atoms, 1,372 k-points, 3 steps) on 16 vCPUs, summing to 32 min.", "VASP, rVV10 single point with band energies (4 atoms, 14×14×14 k-mesh, bands at 107 k-points, spin-polarised): 97 s on 16 vCPUs (Intel Xeon).", "Together these used 15 vCPU-hours."]}}